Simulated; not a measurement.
{"formula": "Mn6Fe6GeSi3", "space_group": "R-3m", "property": "magnetic ground state among collinear orders", "method": {"name": "r²SCAN", "program": "dft", "known_error": "On metals of V to Ni other than oxides and halides in our tests, it told rightly whether a magnet has a net moment or is an antiferromagnet in 82 of 96, made strong magnets' net moments 14% too large on average, and gave moments to 13 of 22 that have no magnetic order. Its competing phases and elements may have used any of our builds. Put on one zero, their energies agreed within 0.13 meV per atom in nine of ten, but about one magnetic run in fifty ended in another state."}, "notes": ["The moments are spins alone, and a site's is that within a sphere whose radius is about 0.4 of its atom's shortest bond.", "A label such as Mn1 counts that element's sites, in the structure's order.", "r²SCAN puts the magnetic metals Cr, Fe and Co too low in energy beside many of their compounds, so one that has been made can seem unstable, most of all where that element is among its competing phases.", "Plain r²SCAN's moments in the antiferromagnetic metals that we tested were about right where the measured ones are large, but 1 to 2 μB too high where those are about 2 μB or less. Plain r²SCAN also gives moments, small or large, to many metals that have no magnetic order."], "caution": "Some of these results are doubtful; see the notes after them.", "structure": {"cell": {"a": 3.998, "c": 39.276}, "sites": [["Mn", "6c", 0, 0, 0.0638], ["Mn", "6c", 0, 0, 0.1257], ["Mn", "6c", 0, 0, 0.3738], ["Fe", "6c", 0, 0, 0.1865], ["Fe", "6c", 0, 0, 0.3106], ["Fe", "6c", 0, 0, 0.437], ["Ge", "3a", 0, 0, 0], ["Si", "3b", 0, 0, 0.5], ["Si", "6c", 0, 0, 0.2466]], "relaxed_in": "r²SCAN", "starting_structure": "a calculated one, made by putting other elements into a structure from the Materials Project or the Crystallography Open Database and relaxing it with the learned potential PET-OMat"}, "values": {"magnetic_order": "antiferromagnetic", "kind_of_order_is_decided_in_this_method": true, "net_moment_μB_per_formula_unit": 0.0, "site_moments_μB": {"Mn1": [2.67, -2.67], "Mn2": [2.91, -2.91], "Mn3": [2.94, -2.94], "Fe1": [1.0, -1.0], "Fe2": [1.04, -1.04], "Fe3": [0.52, -0.52]}, "list_of_orders": [{"order": "the ground state's order (spins opposed in all of the Fe1–Mn2 pairs at 2.37 Å, none of the Fe2–Mn3 pairs at 2.40 Å, none of the Fe1–Mn2 pairs at 2.46 Å, all of the Mn1–Mn2 pairs at 2.48 Å and none of the Fe2–Mn3 pairs at 2.55 Å)", "energy_meV_per_magnetic_atom": -122}, {"order": "spins opposed in none of the Fe1–Mn2 pairs at 2.37 Å, none of the Fe2–Mn3 pairs at 2.40 Å, none of the Fe1–Mn2 pairs at 2.46 Å, all of the Mn1–Mn2 pairs at 2.48 Å and none of the Fe2–Mn3 pairs at 2.55 Å", "energy_meV_per_magnetic_atom": -111}, {"order": "spins opposed in all of the Fe1–Mn2 pairs at 2.37 Å, none of the Fe2–Mn3 pairs at 2.40 Å, none of the Fe1–Mn2 pairs at 2.46 Å, half of the Mn1–Mn2 pairs at 2.48 Å and none of the Fe2–Mn3 pairs at 2.55 Å (0.5 to 1.5 μB on Fe)", "energy_meV_per_magnetic_atom": -105}, {"order": "parallel spins on Mn1, Mn2, Mn3, Fe2 and Fe3 with Fe1 opposed (0.3 to 1.9 μB on Fe)", "energy_meV_per_magnetic_atom": 0}]}, "ground_state": {"method": "r²SCAN", "program": "dft", "energy_above_hull_meV_per_atom": 87}, "notes_on_the_results": {"notes": ["By their coarse meshes of k-points, the list's energies can be several meV off.", "Spins are opposed in all of the Fe1–Mn2 pairs at 2.39 Å and in none of the Fe2–Mn3 pairs at 2.41 Å.", "This is the lowest state found from 69 collinear starts. The list's distances and energies, per Mn or Fe atom, are from rougher runs with fewer k-points, on the structure relaxed from parallel spins. With the two compared states relaxed and with the full k-points, this state lies 127 meV per Mn or Fe atom below the state whose large Mn and Fe spins are parallel. The list leaves out further states, from −102 up."]}}